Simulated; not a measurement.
{"formula": "Pd8Au2Al", "space_group": "C2/m", "property": "electric field gradients and quadrupole couplings", "method": {"name": "r²SCAN", "program": "our DFT code", "known_error": "These runs use's own PAW data, which differ from the ground state's."}, "notes": ["The gradients are for atoms at rest. Vzz is the tensor's principal value of largest size. A coupling is the size of eQVzz/h, for the isotope's tabulated quadrupole moment Q (Stone, IAEA, INDC(NDS)-0833, 2021). A site's number counts its element's sites in the structure's order.", "Spin–orbit coupling is left out, which can move the gradients at and beside Au. In our tests it moved some heavy elements' by next to nothing, and Bi's in Bi₂Se₃ by over half."], "caution": "Some of these results are doubtful; see the notes after them.", "structure": {"cell": {"a": 14.1, "b": 3.95, "c": 6.264, "beta": 106.29}, "sites": [["Pd", "4i", 0.0871, 0, 0.4405], ["Pd", "4i", 0.1768, 0, 0.9084], ["Pd", "4i", 0.3691, 0, 0.8297], ["Pd", "4i", 0.4563, 0, 0.2713], ["Au", "4i", 0.2746, 0, 0.3614], ["Al", "2a", 0, 0, 0]], "relaxed_in": "r²SCAN", "starting_structure": "a calculated one from the Alexandria database"}, "values": {"sites": {"Pd1": {"Vzz_1e21_V_per_m2": 0.95, "asymmetry": 0.89, "isotope": "105Pd", "quadrupole_coupling_size_MHz": 15.2, "highest_NQR_line_MHz": 4.09}, "Pd2": {"Vzz_1e21_V_per_m2": 2.03, "asymmetry": 0.46, "isotope": "105Pd", "quadrupole_coupling_size_MHz": 32.4, "highest_NQR_line_MHz": 9.35}, "Pd3": {"Vzz_1e21_V_per_m2": -2.74, "asymmetry": 0.23, "isotope": "105Pd", "quadrupole_coupling_size_MHz": 43.8, "highest_NQR_line_MHz": 13.0}, "Pd4": {"Vzz_1e21_V_per_m2": -2.03, "asymmetry": 0.93, "isotope": "105Pd", "quadrupole_coupling_size_MHz": 32.4, "highest_NQR_line_MHz": 8.67}, "Au": {"Vzz_1e21_V_per_m2": -1.35, "asymmetry": 0.91, "Vzz_axis": "towards a neighbouring Pd", "isotope": "197Au", "quadrupole_coupling_size_MHz": 17.8, "highest_NQR_line_MHz": 10.1}, "Al": {"Vzz_1e21_V_per_m2": -0.41, "asymmetry": 0.52, "isotope": "27Al", "quadrupole_coupling_size_MHz": 1.45, "highest_NQR_line_MHz": 0.415}}}, "ground_state": {"method": "r²SCAN", "program": "our DFT code", "energy_above_hull_meV_per_atom": 6, "magnetic_order": "none"}, "notes_on_the_results": {"notes": ["At Au, a coarser mesh of k-points changes the gradient by 6%.", "By Löwdin's projections in our DFT code, Au's d orbitals hold 9.72 electrons, and dxy + dx²−y² − (dxz + dyz)/2 − dz² is +0.01, with z along the axis of Vzz. These counts move charge from anions to cations, so they compare only between sites with like neighbours, and to about 0.03 electron. A positive imbalance makes Vzz more positive, but uneven p orbitals, which aren't counted, often outweigh it.", "The gradient at Pd1, Pd2, Pd3 and Pd4 is what is left of large parts that cancel. In our repeats of gradients over 0.3 × 10²¹ V/m² that passed our other checks, our DFT code's and VASP's sizes differed by over a quarter at 3 of 36 sites of Pd.", "The gradient at Au is less sure than the known error says. Those of linear gold(I) were 11 to 38% too small, and those of square-planar gold(III) up to 1.9 mm/s off, most of all where the measured one is near zero.", "At Pd1, Pd2, Pd3, Pd4 and Al, a coarser mesh of k-points may change the gradient by up to a quarter, or by 0.04 × 10²¹ V/m² where it is small.", "Where the asymmetry is near 1, Vzz's sign and axis say little."]}, "run_times": {"this_property": ["Our DFT code, r²SCAN single point with electric field gradients (11 atoms, 1,250 k-points): 51 s on 16 vCPUs (Intel Xeon).", "Our DFT code, r²SCAN single point with electric field gradients on a coarser k-mesh as a check (11 atoms, 600 k-points): 1.7 min on 4 vCPUs (Intel Xeon).", "Our DFT code, r²SCAN single point (11 atoms, 600 k-points): 26 s on 16 vCPUs (AMD EPYC).", "Together these used 27 vCPU-minutes."]}}